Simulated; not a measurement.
{"material": "amorphous SiO₂/largely crystalline HfO₂ with an oxide layer of 75% Sn and 25% Tm", "family": "dipole layers between amorphous silica and largely crystalline hafnia", "design": {"dopant": "Sn", "codopant": "Tm", "share": 25}, "added_cations_1e14_per_cm2": {"Sn": 5.44, "Tm": 1.81}, "method": "Learned potentials made this structure. NEP89 quenched the two films, and PET-MAD relaxed them, and then, with every mass set to 25 u, melted the middle of the stack at 5000 K, held it at 3200 K for 4.5 ps, cooled it to 1400 K in 9 ps and then to 100 K, and relaxed it. r²SCAN in our DFT code at 500 eV (PAW, Γ point, dipole correction) then relaxed it for up to 12 steps, towards 0.12 eV/Å. Atoms tagged 0 stayed where the potentials put them, and those tagged 2 moved as one body. The undoped stacks' and crystalline oxides' values were calculated beforehand in our DFT code, with the same PAW files. A threshold shift is the vacuum step of a blank, which is the same stack with a layer of HfO₂, less this stack's. The learned potential is poor for open 4f shells, so it melted Lu in place of Tm, and only the DFT relaxation tells the two apart. There Tm is trivalent, with its 4f electrons held in the core, so their levels are left out of the gap.", "check_against_measurements": "This method missed its check: for six elements, differences between mean shifts were 0.32 V off, where 0.25 was allowed and predicting no change gives 0.44. That supports a large change's direction, and not its size. The other quantities are unchecked. No measured shift was compared for Sn. No measured shift was compared for Tm.", "limits": "There is no silicon channel, gate metal or fixed charge, and the layer was put at the interface by hand. The potentials have no explicit long-range electrostatics. PET-MAD's energies favour large dipoles more than r²SCAN's do, so it probably exaggerates differences between layers. The slab's free faces can set its gap. The melt's height is fixed by an assumed volume for each oxide, which the added thickness mostly repeats.", "note": "This is one small glass. Its step scatters from glass to glass by 0.6 to 1.2 V, depending on the layer, so only the mean of many is a prediction. A state's shares are as our DFT code divides it among the atoms, and another division would give other shares.", "caution": "Some of these results are doubtful; see the notes after them.", "zero_of_the_shifts": "The blank only adds HfO₂ to HfO₂, which should shift nothing, yet its vacuum step lies 0.26 ± 0.05 V from that of the stack with no layer, for an unknown cause. So the zero of these shifts is unsure by about that much, and those from the blank were mostly more negative than the measured ones. This layer's mean shift is negative from the blank and positive from the stack with no layer, so the calculation doesn't show which way it moves a threshold.", "threshold_shift_of_all_cells_V": {"mean": -0.07, "standard_error": 0.075, "cells": 117, "mean_from_the_stack_with_no_layer": 0.19}, "r2SCAN": {"vacuum_step_hafnia_less_silica_eV": -1.509, "slab_gap_eV": 2.52, "highest_filled_state_shares": {"O": 0.96, "Si": 0.01, "Hf": 0.03, "Sn": 0.01, "Tm": 0.0}, "lowest_empty_state_shares": {"O": 0.54, "Si": 0.03, "Hf": 0.01, "Sn": 0.41, "Tm": 0.01}, "threshold_shift_V": -0.346, "largest_force_left_eV_per_angstrom": 0.077, "dopants": {"Sn": {"effective_coordination_number": 4.72, "oxygen_bond_angstrom": 2.031, "share_of_its_oxygens_on_Si": 0.5, "share_of_its_oxygens_on_Hf": 0.42}, "Tm": {"effective_coordination_number": 4.81, "oxygen_bond_angstrom": 2.165, "share_of_its_oxygens_on_Si": 0.55, "share_of_its_oxygens_on_Hf": 0.45}}, "Si_O_Si_bridges": 38, "oxygens_on_one_Si": 22, "O_O_bonds": 0}, "structure_from_the_learned_potentials": {"cell_angstrom": [10.5, 10.5, 29.0], "elements": "O O O O O O O O O O Si O O Si O Si O Si Si Si O O Si O Si Si O O O O O O O O O Si Si Si Si O O O O Si Si Si Si O O O O O O Si O Si Si Si O Si Si O O O Si O O O O O O O Hf O O Hf O O O Hf Hf O Hf O Hf Hf Hf Hf O Hf O O Hf O O O Hf Hf Hf O O O O O O O O O O O O Hf Hf O Hf Hf O O O Hf O O Hf O O O O O Hf O O O O O O Hf O O Hf O O O O Hf Sn O Tm O Sn O Sn O Sn O O Tm O O O O Sn Sn O O O O O", "tags": "00000010100110011001011100111000000101111111001101010010101110101011111111121122221111221121212211222221111222121122121111112121212212212211222211111111111111111111111", "positions_angstrom": [[5.554, 1.892, 6.056], [6.562, 4.452, 5.548], [10.26, 9.547, 7.493], [0.335, 1.472, 8.612], [4.855, 10.169, 7.42], [3.696, 0.195, 5.08], [1.231, 4.766, 9.836], [0.95, 10.071, 5.167], [6.848, 10.008, 14.526], [6.982, 8.707, 7.521], [5.445, 3.518, 6.35], [6.35, 1.455, 18.369], [5.162, 2.8, 10.267], [2.313, 3.588, 5.984], [0.058, 5.784, 7.759], [4.872, 6.75, 9.773], [6.953, 6.405, 16.255], [0.138, 5.9, 6.144], [1.889, 1.726, 8.216], [6.434, 0.618, 19.963], [4.656, 7.613, 8.326], [1.066, 7.351, 9.809], [6.217, 5.004, 16.094], [7.584, 3.773, 9.868], [2.177, 0.62, 5.54], [10.296, 10.442, 8.822], [6.369, 7.414, 13.659], [3.139, 8.964, 10.84], [6.639, 3.017, 12.433], [8.821, 9.131, 5.463], [3.919, 3.954, 5.892], [5.776, 3.847, 7.94], [0.394, 7.495, 5.795], [2.238, 0.575, 7.148], [6.264, 9.827, 5.28], [7.467, 10.287, 10.367], [7.304, 8.705, 5.908], [3.72, 2.252, 10.661], [0.288, 5.973, 9.341], [1.157, 8.957, 12.236], [7.264, 1.352, 10.462], [6.134, 5.807, 9.598], [10.271, 4.146, 14.801], [2.517, 5.018, 10.79], [7.601, 5.665, 5.99], [6.919, 4.729, 8.744], [8.052, 10.258, 13.379], [7.95, 1.764, 20.263], [7.612, 5.646, 7.613], [3.55, 5.859, 9.906], [9.173, 5.46, 5.544], [9.027, 9.053, 13.907], [2.057, 3.175, 7.531], [10.387, 9.056, 5.951], [0.921, 9.905, 9.846], [5.102, 0.3, 5.936], [6.107, 6.526, 12.35], [5.566, 8.991, 8.286], [10.1, 6.536, 12.696], [1.532, 8.649, 10.622], [6.686, 2.778, 10.837], [7.103, 7.134, 5.453], [2.113, 5.796, 12.138], [1.957, 2.213, 5.118], [9.14, 5.584, 11.749], [1.336, 4.87, 5.634], [6.152, 9.582, 9.69], [5.354, 7.431, 11.189], [3.843, 1.19, 11.868], [9.401, 5.94, 10.167], [2.904, 1.6, 9.448], [8.85, 10.174, 9.509], [8.176, 2.88, 18.198], [9.759, 1.584, 18.16], [8.288, 6.998, 20.324], [1.211, 7.222, 22.388], [3.178, 1.446, 18.258], [2.459, 0.122, 14.274], [8.21, 5.856, 23.864], [9.961, 4.556, 23.492], [4.713, 1.972, 22.391], [4.713, 5.853, 23.86], [8.421, 8.299, 18.62], [4.922, 4.561, 19.784], [1.289, 2.679, 18.181], [7.611, 7.942, 15.118], [6.459, 9.805, 23.49], [6.464, 4.56, 23.491], [7.58, 5.881, 12.005], [6.454, 5.848, 19.806], [6.459, 8.333, 22.098], [7.743, 1.814, 16.261], [1.21, 1.971, 22.392], [9.571, 6.597, 18.084], [1.21, 8.662, 23.913], [8.209, 0.603, 23.867], [3.034, 5.717, 19.719], [9.733, 0.466, 19.782], [9.959, 9.807, 23.491], [2.962, 3.082, 22.106], [9.961, 3.083, 22.104], [8.208, 8.662, 23.91], [4.714, 3.413, 23.917], [4.716, 2.06, 14.612], [2.687, 3.794, 19.27], [4.583, 7.057, 20.263], [3.477, 3.382, 16.79], [4.707, 0.603, 23.863], [9.961, 8.332, 22.101], [2.961, 8.334, 22.101], [7.91, 4.528, 19.491], [8.21, 7.221, 22.385], [9.864, 5.562, 19.794], [7.705, 9.99, 19.627], [4.71, 7.221, 22.386], [2.962, 4.556, 23.493], [7.905, 9.137, 16.823], [1.212, 5.852, 23.861], [6.466, 7.447, 18.586], [4.572, 3.0, 18.531], [1.217, 1.898, 16.307], [1.496, 6.278, 15.002], [4.611, 8.368, 18.42], [1.206, 1.338, 20.064], [8.212, 3.414, 23.917], [9.414, 7.063, 15.364], [9.958, 5.804, 21.905], [5.17, 9.944, 19.732], [8.211, 1.97, 22.392], [4.911, 1.753, 20.308], [1.21, 3.41, 23.92], [2.953, 0.555, 21.906], [3.53, 6.466, 17.803], [2.961, 5.806, 21.906], [9.956, 0.554, 21.907], [3.173, 0.287, 19.82], [4.71, 8.661, 23.914], [6.458, 0.555, 21.906], [10.08, 5.476, 16.392], [1.254, 4.741, 17.24], [1.208, 0.602, 23.865], [6.462, 5.805, 21.903], [6.464, 3.084, 22.103], [2.959, 9.808, 23.491], [6.642, 0.23, 16.485], [8.726, 1.178, 13.442], [8.547, 2.909, 14.551], [5.118, 9.559, 16.895], [2.895, 5.264, 16.177], [10.11, 9.211, 19.113], [0.945, 4.797, 13.382], [6.822, 4.172, 14.804], [2.818, 2.012, 15.229], [2.934, 3.527, 11.267], [10.302, 3.786, 19.13], [0.299, 7.953, 13.973], [5.012, 5.325, 12.542], [8.743, 4.093, 16.74], [2.845, 9.069, 19.027], [1.202, 6.452, 20.181], [5.162, 3.757, 13.681], [2.904, 10.112, 12.468], [2.599, 3.81, 14.213], [7.591, 9.748, 11.889], [4.731, 5.262, 15.356], [9.766, 4.147, 12.222], [6.092, 4.089, 17.45]]}, "structure_after_r2SCAN": {"cell_angstrom": [10.5, 10.5, 29.0], "elements": "O O O O O O O O O O Si O O Si O Si O Si Si Si O O Si O Si Si O O O O O O O O O Si Si Si Si O O O O Si Si Si Si O O O O O O Si O Si Si Si O Si Si O O O Si O O O O O O O Hf O O Hf O O O Hf Hf O Hf O Hf Hf Hf Hf O Hf O O Hf O O O Hf Hf Hf O O O O O O O O O O O O Hf Hf O Hf Hf O O O Hf O O Hf O O O O O Hf O O O O O O Hf O O Hf O O O O Hf Sn O Tm O Sn O Sn O Sn O O Tm O O O O Sn Sn O O O O O", "tags": "00000010100110011001011100111000000101111111001101010010101110101011111111121122221111221121212211222221111222121122121111112121212212212211222211111111111111111111111", "positions_angstrom": [[5.554, 1.892, 6.056], [6.562, 4.452, 5.548], [10.26, 9.547, 7.493], [0.335, 1.472, 8.612], [4.855, 10.169, 7.42], [3.696, 0.195, 5.08], [1.168, 4.734, 9.86], [0.95, 10.071, 5.167], [6.625, 9.924, 14.416], [6.982, 8.707, 7.521], [5.445, 3.518, 6.35], [5.981, 1.301, 18.27], [5.17, 2.709, 10.273], [2.313, 3.588, 5.984], [0.058, 5.784, 7.759], [4.816, 6.72, 9.742], [6.766, 6.292, 16.2], [0.138, 5.9, 6.144], [1.889, 1.726, 8.216], [6.047, 0.448, 19.865], [4.656, 7.613, 8.326], [1.025, 7.326, 9.795], [5.928, 4.942, 16.06], [7.557, 3.772, 9.888], [2.177, 0.62, 5.54], [10.296, 10.442, 8.822], [6.163, 7.32, 13.644], [3.085, 8.912, 10.832], [6.591, 2.995, 12.462], [8.821, 9.131, 5.463], [3.919, 3.954, 5.892], [5.776, 3.847, 7.94], [0.394, 7.495, 5.795], [2.238, 0.575, 7.148], [6.264, 9.827, 5.28], [7.467, 10.273, 10.352], [7.304, 8.705, 5.908], [3.711, 2.204, 10.658], [0.247, 5.954, 9.341], [1.086, 8.882, 12.231], [7.325, 1.342, 10.53], [6.092, 5.79, 9.581], [9.975, 4.141, 14.683], [2.475, 4.984, 10.796], [7.601, 5.665, 5.99], [6.919, 4.729, 8.744], [7.899, 10.169, 13.35], [7.547, 1.575, 20.172], [7.612, 5.646, 7.613], [3.489, 5.831, 9.882], [9.173, 5.46, 5.544], [8.853, 8.981, 13.932], [2.057, 3.175, 7.531], [10.387, 9.056, 5.951], [0.896, 9.893, 9.86], [5.102, 0.3, 5.936], [5.987, 6.468, 12.305], [5.566, 8.991, 8.286], [9.994, 6.523, 12.654], [1.473, 8.613, 10.625], [6.685, 2.749, 10.854], [7.103, 7.134, 5.453], [2.038, 5.732, 12.148], [1.957, 2.213, 5.118], [9.037, 5.59, 11.681], [1.336, 4.87, 5.634], [6.133, 9.614, 9.676], [5.265, 7.404, 11.162], [3.79, 1.139, 11.867], [9.324, 5.968, 10.111], [2.901, 1.573, 9.439], [8.839, 10.17, 9.486], [7.822, 2.733, 18.091], [9.379, 1.404, 18.061], [7.87, 6.819, 20.231], [0.795, 7.007, 22.296], [2.804, 1.307, 18.166], [2.324, 0.052, 14.235], [7.795, 5.642, 23.772], [9.545, 4.342, 23.401], [4.298, 1.758, 22.299], [4.298, 5.639, 23.768], [8.029, 8.126, 18.546], [4.51, 4.385, 19.743], [0.91, 2.518, 18.077], [7.419, 7.842, 15.072], [6.043, 9.591, 23.398], [6.048, 4.346, 23.399], [7.482, 5.881, 11.972], [6.049, 5.659, 19.7], [6.044, 8.118, 22.006], [7.356, 1.724, 16.16], [0.794, 1.756, 22.3], [9.204, 6.438, 18.026], [0.794, 8.447, 23.821], [7.793, 0.389, 23.776], [2.633, 5.551, 19.637], [9.337, 0.292, 19.689], [9.543, 9.593, 23.399], [2.546, 2.868, 22.015], [9.546, 2.868, 22.013], [7.792, 8.448, 23.818], [4.299, 3.199, 23.825], [4.466, 2.006, 14.52], [2.303, 3.626, 19.171], [4.181, 6.887, 20.169], [3.221, 3.263, 16.698], [4.292, 0.389, 23.771], [9.545, 8.118, 22.009], [2.545, 8.12, 22.009], [7.532, 4.353, 19.426], [7.795, 7.006, 22.294], [9.457, 5.383, 19.72], [7.311, 9.805, 19.551], [4.294, 7.007, 22.294], [2.546, 4.342, 23.401], [7.562, 9.04, 16.768], [0.796, 5.638, 23.769], [6.066, 7.266, 18.484], [4.213, 2.852, 18.466], [0.925, 1.773, 16.196], [1.302, 6.208, 14.943], [4.246, 8.227, 18.3], [0.808, 1.162, 19.974], [7.796, 3.199, 23.826], [9.219, 6.968, 15.3], [9.542, 5.59, 21.813], [4.783, 9.779, 19.606], [7.795, 1.756, 22.301], [4.528, 1.564, 20.213], [0.795, 3.196, 23.828], [2.538, 0.341, 21.814], [3.175, 6.321, 17.734], [2.545, 5.591, 21.815], [9.541, 0.34, 21.816], [2.771, 0.12, 19.71], [4.295, 8.447, 23.822], [6.042, 0.341, 21.815], [9.766, 5.344, 16.336], [0.954, 4.578, 17.12], [0.792, 0.388, 23.773], [6.047, 5.591, 21.811], [6.048, 2.869, 22.012], [2.544, 9.594, 23.399], [6.288, 0.113, 16.358], [8.582, 1.082, 13.433], [8.268, 2.848, 14.451], [4.781, 9.413, 16.764], [2.618, 5.142, 16.102], [9.72, 9.046, 19.024], [0.737, 4.795, 13.322], [6.537, 4.095, 14.795], [2.561, 1.937, 15.158], [2.949, 3.499, 11.252], [9.923, 3.633, 19.007], [0.171, 7.939, 14.004], [4.913, 5.24, 12.442], [8.452, 3.934, 16.655], [2.462, 8.931, 18.869], [0.798, 6.278, 20.103], [4.962, 3.685, 13.602], [2.855, 10.051, 12.453], [2.305, 3.718, 14.165], [7.546, 9.648, 11.842], [4.458, 5.223, 15.309], [9.654, 4.137, 12.097], [5.765, 4.046, 17.429]]}, "notes_on_the_results": {"known_limit": "Where our DFT code holds a lanthanide's 4f shell in the core, it uses pslibrary's PAW files with an added f projector. That projector was set by agreement with VASP, so a repeat in VASP isn't wholly independent. "}, "run_times": ["melt and quench of 2 cells with the learned potential PET-MAD, 64 runs (167 atoms): 2,134 to 5,450 s each on 4 vCPUs (AMD EPYC, Intel Xeon).", "r²SCAN relaxation in our DFT code, 127 runs (167 atoms): 148 to 1,973 s each on 16 vCPUs (AMD EPYC, Intel Xeon).", "HSE06 single point in our DFT code, 4 runs (167 atoms): 492 to 807 s each on 16 vCPUs (AMD EPYC)."]}